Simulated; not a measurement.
{"film": "amorphous In–Ga–Zn oxide (In:Ga:Zn = 2:1:3)", "defect": "an oxygen vacancy", "method": "Plane-wave PAW DFT in VASP 6.6.1, with the potentials In_d, Ga_d_GW, Zn, O and H, at 450 eV, in a periodic amorphous cell of about 72 metal atoms, made self-consistent at the one k-point (¼, ¼, ¼). Each run begins with a rough one in PBEsol, which in a charged cell gives a BRMIX warning, as it starts from neutral atoms. Every run is a single point at a structure that r²SCAN relaxed in our DFT code, in a cell that a learned potential had quenched. A defect's structure is a minimum from a search about one site. It needn't be the lowest there, nor its charge the stable one. The cell has one defect for about 100 O, and a uniform background cancels any charge. Its O are matched to the perfect film's by the least movement, which also names any vacant site, and a distance from the defect is from the nearest of that site and its H. r²SCAN and LAK are meta-GGAs, and HSE06 is a screened hybrid. A shift is a core electron's binding energy, as XPS sees it, less its element's mean in the perfect cell. An initial-state shift has no hole, and is that of the depth of r²SCAN's 1s level, for the metals too. A shift with the hole comes from the cost in total energy of taking an electron from one atom's O 1s, In 3d, Ga 2p or Zn 2p shell and out of the cell, while the valence electrons relax, without spin, and the atoms and the other core electrons are held. That cost less the 1s level's depth is set against its mean over eight O, or two atoms of that metal, drawn at random from the perfect cell, and the difference is added to the initial-state shift. A defect's cell is aligned with the perfect one on the levels of the half of the atoms that lie furthest from the defect. The atoms described are any hydroxyl's O, the nearest metal to any H on metal and, where electrons are trapped, the nearby metal or pair of metals whose spheres gain most s electrons in r²SCAN. Beside an H, those must also match the metals that hold the electrons in our DFT code. If that leaves no O or no metal, the most changed one is added, which is that within 4 Å whose 1s level the defect moves most, up or down. In, Ga and Zn count as bonded to O within 2.65, 2.35 and 2.5 Å, and to H within 2.45, 2.2 and 2.25, and H to O within 1.3.", "film's_making": "The film is modelled by 7 cubic, periodic and stoichiometric cells of 162 atoms, with no surface and no hydrogen of their own. A learned potential cooled each from a melt, at 10 K/ps from 1,900 to 700 K, at no pressure. 3 more of this film's cells were dropped for beginning to crystallise. r²SCAN relaxed the cells to zero pressure, though a cube keeps a shear stress of about 1 GPa, and aged them: it put a vacancy (neutral, and +2) or a proton at each O, or a hydride beside each metal atom, relaxed, undid that and relaxed again, and kept any form that was over 0.04 eV lower with no O–O or metal–metal bond. A wider search can still find lower ones. A sputtered or ALD film isn't made so, and its structure may differ.", "known_errors": "An initial-state shift can have the wrong sign beside a defect: in our first 450 or so defects, r²SCAN's hole added 0.4 to 1.0 eV at a hydroxyl, and took 0.3 to 1.0 eV from a metal with trapped electrons, 0.2 ± 0.1 from a hydride's metal and 0.1 ± 0.2 from an O beside a vacancy. Beside a charged defect that was alone, with no free carriers, the shifts would be roughly 0.2 eV higher for each positive charge and lower for each negative one, which can be 100% of them, and that isn't added. The few drawn atoms leave the zero of the shifts with a hole unsure by about 0.04 eV, or 8% of a shift of 0.5 eV. In five defects' cells, a cutoff of 600 eV or four k-points moved r²SCAN's shifts by at most 0.01 eV, or 2% of their mean size. Between gases, such shifts were within about 5% of those of PySCF with all electrons, though each metal had only two or three gases. No larger cell was tried, and no second code has repeated a film.", "lab_check": "Against hydroxyls' measured O 1s shifts in eight crystalline hydroxides and oxyhydroxides, r²SCAN's were 14% (0.16 eV) off on average, mostly too small, which passes our bar of 25%. LAK's and HSE06's were 12% off. In amorphous InGaZnO₄, ZnGa₂O₄ and ZnAl₂O₄, seven separations of O 1s from a metal's line, less the same in that metal's own oxide, were 92% (0.23 eV) off in r²SCAN, which misses that bar, though the sources themselves scatter by 0.1 to 0.3 eV. The shifts of metal–metal bonds in GaSe and InSe had the right sign and were 33% too small, but are too few for a test. No shift at a vacancy or a hydride was checked.", "series": "XPS shifts: oxygen vacancies in amorphous In–Ga–Zn oxide (In:Ga:Zn = 2:1:3)", "cell": {"name": "cell 6, site 119", "atoms_with_no_defect": "In24 Ga12 Zn36 O90", "side_Å": 12.56, "film's_density_g/cm³": 6.06}, "charge": "0", "metals_about_the_vacant_site_in_the_perfect_film": "In3Zn", "atoms_within_4_Å_of_the_defect_or_described_below,_by_their_numbers_in_this_cell,_xyz_in_Å": "the vacant site: 0.00 0.00 0.00; In 10: 0.25 -1.52 -1.12; O 92: 0.23 0.95 2.02; Zn 40: 1.88 0.89 1.03; In 20: -1.10 -0.74 2.02; O 79: 0.89 0.23 -2.36; In 11: -0.19 1.95 -1.61; Zn 66: -2.73 0.15 -0.59; O 122: -2.07 -1.63 -1.06; O 141: 1.54 2.45 -0.31; O 139: -2.55 0.64 1.30; O 80: 0.30 -2.36 1.77; O 140: -2.06 1.23 -2.16; Zn 63: -1.50 2.23 1.85; O 93: 3.16 -0.56 0.79; O 119: -1.28 3.19 0.14; O 136: 2.12 -2.80 -0.58; In 17: 2.39 -2.43 1.60; Zn 50: -2.44 -3.04 0.30; O 152: 0.20 -2.78 -2.86", "about_this_form": ["In r²SCAN this form's highest filled level lies over the conduction edge or within 0.3 eV of it, so in a larger cell the band may take its electrons."], "atoms": [{"line": "O 1s of atom 92", "is": "the most changed O within 4 Å", "neighbours_(and_how_many_O_each_metal_has)": "Zn at 1.92 Å (4 O), Zn at 2.02 Å (4 O), In at 2.16 Å (5 O), Zn at 2.16 Å (4 O)", "from_the_defect_Å": 2.25, "in_the_perfect_film": "Zn at 1.94 Å (4 O), Zn at 1.94 Å (5 O), Zn at 2.10 Å (4 O), In at 2.19 Å (6 O)", "moved_from_there_Å": 0.33, "initial-state_shift_in_r²SCAN_eV": -0.12, "of_which_the_change_from_the_perfect_film_eV": 0.64, "shift_with_the_hole_eV": {"r²SCAN": -0.38, "LAK": -0.44, "HSE06": -0.47}}, {"line": "In 3d of atom 10", "is": "a metal with a share of the trapped electrons", "neighbours": "O at 2.15, 2.24, 2.32 and 2.34 Å; nearest metal In at 3.35 Å", "from_the_defect_Å": 1.91, "in_the_perfect_film": "O at 2.05, 2.08, 2.21, 2.23 and 2.26 Å; nearest metal Zn at 3.29 Å", "moved_from_there_Å": 0.2, "s_electrons_gained_in_r²SCAN": 0.15, "initial-state_shift_in_r²SCAN_eV": 0.44, "of_which_the_change_from_the_perfect_film_eV": 0.2, "shift_with_the_hole_eV": {"r²SCAN": -0.7, "LAK": -0.73, "HSE06": -0.91}}], "other_atoms_within_4_Å": {"columns": "the atom (and its neighbours), its distance from the defect in Å, its initial-state shift in r²SCAN, and the change in that from the perfect film, in eV", "rows": ["Zn 40 (4 O, was 5 O) 2.32 0.28 0.48", "In 20 (5 O, was 6 O) 2.42 -0.17 0.25", "O 79 (In2Zn2) 2.54 0.33 0.31", "In 11 (5 O, was 6 O) 2.54 0.62 0.34", "Zn 66 (4 O) 2.79 -0.16 0.02", "O 122 (InGaZn2) 2.84 0.45 0.01", "O 141 (InGaZn2) 2.91 0.90 0.18", "O 139 (InZn3) 2.93 -0.25 0.27", "O 80 (In2Ga) 2.96 0.13 0.08", "O 140 (InGaZn2) 3.23 -0.15 0.11", "Zn 63 (4 O) 3.27 0.12 0.26", "O 93 (In2Zn2) 3.31 0.19 -0.10", "O 119 (InZn3) 3.44 0.47 0.25", "O 136 (In3Zn) 3.56 0.11 -0.18", "In 17 (6 O) 3.77 0.02 -0.09", "Zn 50 (4 O) 3.91 -0.13 -0.03", "O 152 (In4) 4.00 -0.11 -0.17"]}, "initial-state_shifts_in_r²SCAN_of_the_cell's_89_O": {"mean_change_from_the_perfect_film_of_the_11_within_4_Å_eV": 0.13, "greatest_eV": {"here": 0.96, "at_the_same_sites_in_the_perfect_film": 0.96}, "number_over_+0.8_eV": {"here": 2, "at_the_same_sites_in_the_perfect_film": 1}}, "mean_seconds_for_one_hole_on_16_vCPUs,_with_the_last_two_starting_from_r²SCAN's_orbitals": {"the start in PBEsol": 248, "r²SCAN": 442, "LAK": 544, "HSE06": 2896}, "run_times": ["r²SCAN ground state, with core levels and field gradients, in VASP, 2 runs (161 to 162 atoms): 612 to 789 s each on 16 vCPUs (AMD EPYC, Intel Xeon).", "single points with a core hole in r²SCAN, then LAK, then HSE06, in VASP, 2 runs (161 atoms): 3,508 to 4,755 s each on 16 vCPUs (AMD EPYC).", "LAK ground state, with core levels and field gradients, in VASP (161 atoms): 614 s on 16 vCPUs (Intel Xeon).", "HSE06 ground state, with core levels and field gradients, in VASP (161 atoms): 2,686 s on 16 vCPUs (Intel Xeon)."]}